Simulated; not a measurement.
{"film": "amorphous In–Zn oxide (In:Zn = 1:2)", "defect": "an oxygen vacancy", "method": "Plane-wave PAW DFT in VASP 6.6.1, with the potentials In_d, Ga_d_GW, Zn, O and H, at 450 eV, in a periodic amorphous cell of about 72 metal atoms, made self-consistent at the one k-point (¼, ¼, ¼). Each run begins with a rough one in PBEsol, which in a charged cell gives a BRMIX warning, as it starts from neutral atoms. Every run is a single point at a structure that r²SCAN relaxed in our DFT code, in a cell that a learned potential had quenched. A defect's structure is a minimum from a search about one site. It needn't be the lowest there, nor its charge the stable one. The cell has one defect for about 100 O, and a uniform background cancels any charge. Its O are matched to the perfect film's by the least movement, which also names any vacant site, and a distance from the defect is from the nearest of that site and its H. r²SCAN and LAK are meta-GGAs, and HSE06 is a screened hybrid. A shift is a core electron's binding energy, as XPS sees it, less its element's mean in the perfect cell. An initial-state shift has no hole, and is that of the depth of r²SCAN's 1s level, for the metals too. A shift with the hole comes from the cost in total energy of taking an electron from one atom's O 1s, In 3d, Ga 2p or Zn 2p shell and out of the cell, while the valence electrons relax, without spin, and the atoms and the other core electrons are held. That cost less the 1s level's depth is set against its mean over eight O, or two atoms of that metal, drawn at random from the perfect cell, and the difference is added to the initial-state shift. A defect's cell is aligned with the perfect one on the levels of the half of the atoms that lie furthest from the defect. The atoms described are any hydroxyl's O, the nearest metal to any H on metal and, where electrons are trapped, the nearby metal or pair of metals whose spheres gain most s electrons in r²SCAN. Beside an H, those must also match the metals that hold the electrons in our DFT code. If that leaves no O or no metal, the most changed one is added, which is that within 4 Å whose 1s level the defect moves most, up or down. In, Ga and Zn count as bonded to O within 2.65, 2.35 and 2.5 Å, and to H within 2.45, 2.2 and 2.25, and H to O within 1.3.", "film's_making": "The film is modelled by 7 cubic, periodic and stoichiometric cells of 156 atoms, with no surface and no hydrogen of their own. A learned potential cooled each from a melt, at 10 K/ps from 1,900 to 700 K, at no pressure. 1 more of this film's cells was dropped for beginning to crystallise. r²SCAN relaxed the cells to zero pressure, though a cube keeps a shear stress of about 1 GPa, and aged them: it put a vacancy (neutral, and +2) or a proton at each O, or a hydride beside each metal atom, relaxed, undid that and relaxed again, and kept any form that was over 0.04 eV lower with no O–O or metal–metal bond. A wider search can still find lower ones. A sputtered or ALD film isn't made so, and its structure may differ.", "known_errors": "An initial-state shift can have the wrong sign beside a defect: in our first 450 or so defects, r²SCAN's hole added 0.4 to 1.0 eV at a hydroxyl, and took 0.3 to 1.0 eV from a metal with trapped electrons, 0.2 ± 0.1 from a hydride's metal and 0.1 ± 0.2 from an O beside a vacancy. Beside a charged defect that was alone, with no free carriers, the shifts would be roughly 0.2 eV higher for each positive charge and lower for each negative one, which can be 100% of them, and that isn't added. The few drawn atoms leave the zero of the shifts with a hole unsure by about 0.04 eV, or 8% of a shift of 0.5 eV. In five defects' cells, a cutoff of 600 eV or four k-points moved r²SCAN's shifts by at most 0.01 eV, or 2% of their mean size. Between gases, such shifts were within about 5% of those of PySCF with all electrons, though each metal had only two or three gases. No larger cell was tried, and no second code has repeated a film.", "lab_check": "Against hydroxyls' measured O 1s shifts in eight crystalline hydroxides and oxyhydroxides, r²SCAN's were 14% (0.16 eV) off on average, mostly too small, which passes our bar of 25%. LAK's and HSE06's were 12% off. In amorphous InGaZnO₄, ZnGa₂O₄ and ZnAl₂O₄, seven separations of O 1s from a metal's line, less the same in that metal's own oxide, were 92% (0.23 eV) off in r²SCAN, which misses that bar, though the sources themselves scatter by 0.1 to 0.3 eV. The shifts of metal–metal bonds in GaSe and InSe had the right sign and were 33% too small, but are too few for a test. No shift at a vacancy or a hydride was checked.", "series": "XPS shifts: oxygen vacancies in amorphous In–Zn oxide (In:Zn = 1:2)", "cell": {"name": "cell 2, site 94", "atoms_with_no_defect": "In24 Zn48 O84", "side_Å": 12.53, "film's_density_g/cm³": 6.17}, "charge": "0", "metals_about_the_vacant_site_in_the_perfect_film": "InZn3", "atoms_within_4_Å_of_the_defect_or_described_below,_by_their_numbers_in_this_cell,_xyz_in_Å": "the vacant site: 0.00 0.00 0.00; In 23: -0.99 -0.84 0.11; Zn 34: 0.20 0.87 -1.49; Zn 28: 1.50 -1.48 -1.22; Zn 26: -0.40 2.11 1.38; O 73: 0.21 2.59 -0.41; O 107: -0.66 -1.58 2.09; O 111: 2.02 -1.93 0.63; O 135: -3.06 -0.63 -0.42; O 115: -1.57 1.44 -2.43; O 108: -1.47 -2.89 -0.43; O 98: -2.23 1.83 1.56; O 86: 2.73 -0.20 -1.98; Zn 67: 3.28 -0.47 1.06; O 145: 0.85 1.18 -3.27; O 84: 0.85 2.17 2.78; O 130: 0.63 -2.66 -2.54; In 11: 1.32 -2.08 2.90; Zn 57: -3.65 1.00 0.59; Zn 30: -3.21 0.58 -2.05; O 88: 3.52 1.43 0.94", "about_this_form": ["Zn 26 gains under 0.2 e of Bader charge in our DFT code's r²SCAN, or a tenth of the two trapped electrons, so it isn't counted as sharing them."], "atoms": [{"line": "O 1s of atom 98", "is": "the most changed O within 4 Å", "neighbours_(and_how_many_O_each_metal_has)": "Zn at 1.86 Å (3 O), Zn at 1.90 Å (4 O), Zn at 1.94 Å (4 O)", "from_the_defect_Å": 3.28, "in_the_perfect_film": "Zn at 1.96 Å (4 O), Zn at 2.00 Å (4 O), Zn at 2.04 Å (4 O), In at 2.30 Å (6 O)", "moved_from_there_Å": 0.37, "initial-state_shift_in_r²SCAN_eV": -0.37, "of_which_the_change_from_the_perfect_film_eV": -0.36, "shift_with_the_hole_eV": {"r²SCAN": -0.35, "LAK": -0.34, "HSE06": -0.42}}, {"line": "In 3d of atom 23", "is": "a metal with a share of the trapped electrons", "neighbours": "O at 2.14, 2.15 and 2.17 Å; nearest metal Zn at 2.63 Å", "from_the_defect_Å": 1.3, "in_the_perfect_film": "O at 2.12, 2.12, 2.14, 2.27, 2.30 and 2.33 Å; nearest metal Zn at 2.91 Å", "moved_from_there_Å": 1.1, "s_electrons_gained_in_r²SCAN": 0.18, "initial-state_shift_in_r²SCAN_eV": 0.72, "of_which_the_change_from_the_perfect_film_eV": 0.63, "shift_with_the_hole_eV": {"r²SCAN": 0.26, "LAK": 0.25, "HSE06": 0.27}}, {"line": "Zn 2p of atom 26", "is": "a metal that gains s electrons but holds little of the trapped ones", "neighbours": "O at 1.86, 1.87 and 1.95 Å; nearest metal Zn at 3.09 Å", "from_the_defect_Å": 2.55, "in_the_perfect_film": "O at 1.89, 1.95, 2.00 and 2.17 Å; nearest metal Zn at 2.89 Å", "moved_from_there_Å": 0.4, "s_electrons_gained_in_r²SCAN": 0.05, "initial-state_shift_in_r²SCAN_eV": 0.44, "of_which_the_change_from_the_perfect_film_eV": 0.53, "shift_with_the_hole_eV": {"r²SCAN": 0.23, "LAK": 0.18, "HSE06": 0.25}}], "other_atoms_within_4_Å": {"columns": "the atom (and its neighbours), its distance from the defect in Å, its initial-state shift in r²SCAN, and the change in that from the perfect film, in eV", "rows": ["Zn 34 (3 O, was 4 O) 1.74 0.94 0.82", "Zn 28 (3 O, was 4 O) 2.44 0.83 0.78", "O 73 (InZn3) 2.63 0.36 0.29", "O 107 (In4) 2.70 0.35 0.20", "O 111 (InZn3) 2.86 0.23 0.18", "O 135 (In2Zn2) 3.15 0.11 0.15", "O 115 (InZn3) 3.23 -0.01 -0.03", "O 108 (In3Zn) 3.27 0.41 0.30", "O 86 (Zn4) 3.38 -0.14 0.02", "Zn 67 (4 O) 3.47 -0.12 0.04", "O 145 (InZn3) 3.58 -0.48 -0.11", "O 84 (In2Zn2) 3.62 -0.19 0.10", "O 130 (Zn4) 3.73 0.41 -0.02", "In 11 (6 O) 3.81 0.13 0.13", "Zn 57 (4 O) 3.83 -0.42 -0.34", "Zn 30 (4 O) 3.85 -0.34 -0.13", "O 88 (In2Zn2) 3.91 -0.30 -0.01"]}, "initial-state_shifts_in_r²SCAN_of_the_cell's_83_O": {"mean_change_from_the_perfect_film_of_the_12_within_4_Å_eV": 0.06, "greatest_eV": {"here": 0.78, "at_the_same_sites_in_the_perfect_film": 0.76}, "number_over_+0.8_eV": {"here": 0, "at_the_same_sites_in_the_perfect_film": 0}}, "mean_seconds_for_one_hole_on_16_vCPUs,_with_the_last_two_starting_from_r²SCAN's_orbitals": {"the start in PBEsol": 208, "r²SCAN": 400, "LAK": 402, "HSE06": 2296}, "run_times": ["r²SCAN ground state, with core levels and field gradients, in VASP, 2 runs (155 to 156 atoms): 343 to 508 s each on 16 vCPUs (AMD EPYC).", "single points with a core hole in r²SCAN, then LAK, then HSE06, in VASP, 3 runs (155 atoms): 2,973 to 3,497 s each on 16 vCPUs (AMD EPYC, Intel Xeon).", "LAK ground state, with core levels and field gradients, in VASP (155 atoms): 553 s on 16 vCPUs (AMD EPYC).", "HSE06 ground state, with core levels and field gradients, in VASP (155 atoms): 2,336 s on 16 vCPUs (Intel Xeon)."]}